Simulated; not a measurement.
{"formula": "KOsOCl4", "space_group": "C2/m", "property": "relaxed structure and formation energy", "method": {"name": "r²SCAN+rVV10", "program": "dft", "known_error": "On layered crystals in our tests, it missed measured formation enthalpies by 0.08 eV per atom and volumes by 1.9% on average. Its competing phases and elements may have used any of our builds. Put on one zero, their energies agreed within 0.13 meV per atom in nine of ten, but about one magnetic run in fifty ended in another state."}, "notes": ["A learned potential took the relaxation's first steps, and DFT finished it. No distortion of lower symmetry was looked for, except any that an order of spins or orbitals brings, so the crystal may be unstable against one.", "The values with spin–orbit coupling rest on a further run, with no atom moved and the spins started along c. All the others leave it out.", "The hull is built from a list of measured and predicted phases of these elements, in the same method. Most of those were relaxed by a learned potential and then loosely by DFT, which in a few left the potential's cell as it was.", "In our tests the cohesive energies of 22 transition metals missed by 0.4 eV per atom on average, and a compound carries its elements' errors in proportion.", "A label such as Cl1 counts that element's sites, in the structure's order.", "The formation energy is relative to bcc K, hcp Os, O₂ molecules and Cl₂ molecules.", "Our list of phases has no other structure of this formula, so none was compared.", "Its gap is called direct or indirect in the zone of the magnetic cell, which is twice as large as the crystal's primitive cell and folds its bands.", "Without a U, the gap in r²SCAN+rVV10 of a compound with moments on an open d shell can be several times too narrow.", "The magnetic orders were compared without spin–orbit coupling, which is strong on Os, and can change which is lowest.", "r²SCAN+rVV10 can choose the wrong magnetic order, or give one to a crystal that really has none."], "structure": {"cell": {"a": 12.131, "b": 3.736, "c": 7.149, "beta": 108.06}, "sites": [["K", "2a", 0, 0, 0], ["Os", "2d", 0, 0.5, 0.5], ["O", "2c", 0, 0, 0.5], ["Cl", "4i", 0.3539, 0, 0.1947], ["Cl", "4i", 0.3599, 0, 0.6613]], "relaxed_in": "r²SCAN+rVV10", "before_relaxation": {"source": "a calculated one from the Open Quantum Materials Database", "space_group": "C2/m", "cell": {"a": 13.344, "b": 3.726, "c": 7.302, "beta": 107.38}, "sites": [["K", "2a", 0, 0, 0], ["Os", "2d", 0, 0.5, 0.5], ["O", "2c", 0, 0, 0.5], ["Cl", "4i", 0.368, 0, 0.1999], ["Cl", "4i", 0.3703, 0, 0.6593]]}}, "values": {"formation_energy_eV_per_atom": -1.283, "energy_above_hull_meV_per_atom": 0, "cohesive_energy_eV_per_atom": 3.8, "band_gap_eV": 0.46, "gap_is_direct": true, "least_direct_gap_eV": 0.46, "density_g_per_cm3": 4.17, "volume_Å3_per_atom": 22.01, "magnetic_order": "antiferromagnetic", "kind_of_order_is_decided_in_this_method": true, "net_moment_μB_per_formula_unit": 0.0, "formation_energy_with_spin_orbit_eV_per_atom": -1.286, "band_gap_with_spin_orbit_eV": 0.37, "dimensions_of_bonding": 2, "is_polar": false, "nearest_neighbours_Å": {"Os–O": 1.87, "Os–Cl": 2.33, "K–Cl": 3.11}, "neighbours": {"K": "8 Cl (4 at 3.11 and 4 at 3.18 Å) and 2 O at 3.57 Å", "Os": "2 O at 1.87 Å (180° apart) and 4 Cl (2 at 2.33 and 2 at 2.35 Å) [OsO₂Cl₄ octahedron]", "O": "2 Os at 1.87 Å (180° apart) and 2 K at 3.57 Å", "Cl1": "1 Os at 2.35 Å and 2 K at 3.18 Å", "Cl2": "1 Os at 2.33 Å and 2 K at 3.11 Å"}, "shortest_distances_of_other_pairs_Å": {"K–K": 3.74, "Os–Os": 3.74}, "lowest_mixture_of_other_formulas": [{"formula": "KOsCl6", "space_group": "C2/c", "share_of_atoms": 0.49, "formation_energy_eV_per_atom": -1.147, "structure_is_from": "our own calculations"}, {"formula": "K4Os2OCl10", "space_group": "I4/mmm", "share_of_atoms": 0.347, "formation_energy_eV_per_atom": -1.559, "structure_is_by_analogy": true}, {"formula": "Os2O5", "space_group": "C2/c", "share_of_atoms": 0.095, "formation_energy_eV_per_atom": -1.124, "structure_is_from": "OQMD"}, {"formula": "OsO4", "space_group": "C2/c", "share_of_atoms": 0.068, "formation_energy_eV_per_atom": -1.022, "structure_is_from": "the Materials Project"}], "energy_above_that_mixture_meV_per_atom": -3}, "notes_on_the_results": {"notes": ["Through its 2 O and 4 Cl, Os shares corners with 2 Os (Os–O–Os 180°). That count leaves out K.", "The strongest bonds, judged by their lengths, form layers, and the shortest contact between those is Cl–Cl at 3.48 Å."]}, "run_times": {"relaxation_and_ground_state": ["The learned potential PET-MAD, first guess at the structure, which DFT may not use (7 atoms): 13 s on 4 vCPUs (AMD EPYC).", "r²SCAN+rVV10 single point, 12 runs (7 atoms): from 10 s (60 k-points, spin-polarised) to 29 s (160 k-points, spin-polarised, light settings) on 4 vCPUs (Intel Xeon), summing to 3.4 min.", "r²SCAN+rVV10 single point, 13 runs (spin-polarised, light settings): from 5 s (14 atoms, 60 k-points) to 21 s (28 atoms, 48 k-points) on 16 vCPUs (AMD EPYC), summing to 1.8 min.", "r²SCAN+rVV10 relaxation, 11 runs (spin-polarised): from 11 s (14 atoms, 144 k-points, 2 steps) to 46 s (14 atoms, 288 k-points, 4 steps) on 16 vCPUs, summing to 4.1 min.", "r²SCAN+rVV10 single point with band energies, 3 runs (14 atoms, spin-polarised): from 8 s (36 k-points, bands at 11 k-points) to 38 s (144 k-points, bands at 261 k-points) on 16 vCPUs (AMD EPYC), summing to 66 s.", "r²SCAN+rVV10+SOC single point with band energies (14 atoms, 36 k-points, bands at 11 k-points): 19 s on 16 vCPUs (AMD EPYC).", "Together these used 2.2 vCPU-hours."]}}